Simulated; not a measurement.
{"formula": "HfV2O7", "space_group": "Pa-3", "property": "point defect", "of": {"defect": "N on O's site", "site": ["O", "4b", 0.5, 0.5, 0.5]}, "method": {"name": "HSE06 supercell at one k-point, with the atoms held where r²SCAN left them after a search in PBEsol, and corrected for its size", "program": "VASP 6.6.1, with our DFT code for the band gap and the permittivities, and pydefect 0.10.1 for the correction", "known_error": "Only two deep acceptors' levels were checked, which were 0.06 and 0.13 eV deeper than measured."}, "notes": ["VASP then ran HSE06 on four of the defect's structures and on the perfect cell, with the atoms held. Those are the states that were stable in r²SCAN or might become so, and the hybrid hasn't tested any other charge. The valence-band top is the perfect cell's highest level, moved by r²SCAN's step from its k-point to the true top, and the gap of 4.1 eV is HSE06's by our DFT code. These values leave out spin–orbit coupling, which hardly changes the ground state's gap.", "Each charge's spin was chosen at a k-point that splits degenerate levels, and in PBEsol unless another came close there, so a higher one may be the true one. Only the nearest neighbours are listed, so longer bonds may be left out.", "In such a compound of V, HSE06's gap may be too wide as well as too narrow, and the levels' depths err with it.", "The remaining notes are on the crystal's structure and ground state.", "In our tests on thirteen oxides of pentavalent V, the gap in r²SCAN was from 13% narrower than the measured one to 30% wider, and more often wider."], "values": {"host_band_gap_eV": 4.14, "stable_charges": [1, 0, -1], "transition_levels": [{"charges": "+1/0", "above_valence_band_eV": 1.5, "below_conduction_band_eV": 2.64}, {"charges": "0/-1", "above_valence_band_eV": 1.89, "below_conduction_band_eV": 2.26}]}, "structure": {"cell": {"a": 8.874}, "sites": [["Hf", "4a", 0, 0, 0], ["V", "8c", 0.3854, 0.3854, 0.3854], ["O", "4b", 0.5, 0.5, 0.5], ["O", "24d", 0.0634, 0.7039, 0.4078]], "relaxed_in": "r²SCAN", "starting_structure": "a calculated one from the Materials Project"}, "ground_state": {"method": "r²SCAN", "program": "our DFT code", "energy_above_hull_meV_per_atom": 0, "magnetic_order": "none"}, "notes_on_the_results": {"notes": ["Charges from +1 to −1 were calculated, in a supercell of 80 atoms whose images lie 12.6 Å apart. There, at one mean-value k-point, away from Γ, VASP relaxed eleven defect structures with PBEsol, and then, with r²SCAN, the best at each charge that the defect held. A relaxation stops, often at its first step in the second functional, once it is predicted to gain under 4 meV more in the first or 8 meV in the second, and that gain is counted. One that runs out of steps may have up to 50 meV left. The size correction (after Kumagai and Oba) uses a static permittivity of 14.4. Of two sites it is on the one that is lowest at a charge of −1, by 0.55 eV in PBEsol. Its other charges were started only there, and on another site its levels may differ.", "As the Fermi level rises through the gap, the defect's charge goes from +1 to 0, then −1. (+1/0) lies 1.50 eV above the valence-band top and 2.64 eV below the conduction-band bottom. (0/−1) lies 1.89 eV above the valence-band top and 2.26 eV below the conduction-band bottom.", "Counting from the valence-band top, the study from r²SCAN's energies, in the same gap, has (+1/0) at 1.42 eV; (0/−1) at 1.87 eV.", "At a charge of −1, it has 2 V at 1.74 Å, where O had 2 V at 1.76 Å. At a charge of 0, with one unpaired electron and 55% of the atoms' spin on one N, it has 2 V at 1.81 Å, where O had 2 V at 1.76 Å. At a charge of +1, with two unpaired electrons and 53% of the atoms' spin on one N, it has 2 V at 1.92 Å, where O had 2 V at 1.76 Å."]}, "run_times": {"this_property": ["Our DFT code, HSE06 single point with band energies (40 atoms, 3×3×3 k-mesh, bands at 1 k-point): 2.8 min on 32 vCPUs (AMD EPYC).", "Our DFT code, r²SCAN single point with band energies (40 atoms, 32 k-points, bands at 4 k-points): 17 s on 4 vCPUs (AMD EPYC 9R45).", "Our DFT code, r²SCAN DFPT Γ-point phonons, permittivity and Born charges with their ground state (40 atoms, 3×3×3 k-mesh, further k-points of its own for the field's response): 12 min on 4 vCPUs (Intel Xeon Platinum 8259CL).", "pydefect, finite-size charge corrections, 19 runs: 2 to 3 s each on 4 vCPUs (AMD EPYC), summing to 41 s.", "Its runs, timed or not, include those on the perfect crystal, and the semilocal search for the defect's structures."]}}